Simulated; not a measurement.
{"formula": "RbLiNpBr5", "space_group": "C2/c", "property": "effective masses", "method": {"name": "r²SCAN+rVV10 without spin–orbit coupling or phonons, as the bare bands' conductivity masses, averaged over each edge's carriers at 300 K", "program": "The DFT code and BoltzTraP2 26.3.1"}, "notes": ["A carrier's mass is the harmonic mean over directions.", "The distance to the next band is the least at one k-point, among the states within 0.1 eV of the edge.", "The moments are held in their order, which a real crystal may have lost at 300 K. Another order, even of nearly the same energy, can halve or double a heavy mass.", "Values are capped at 50 mₑ. A heavier mass is only rough, and the interpolation's noise can make it far too light.", "In reality an actinide's 5f bands are much changed by spin–orbit coupling and by correlation, which are left out, so the figures for any edge that is made of them are only a rough guide.", "Coordinates of k are in the reciprocal axes of the conventional cell.", "The remaining notes are on the crystal's structure and ground state.", "A partly filled 5f shell has several states in r²SCAN, and a calculation can end in one that is up to 0.1 eV per atom above the lowest, with another gap and another ranking of the magnetic orders.", "The ground state's moments on neptunium are the spins alone, without the orbital moments that spin–orbit coupling brings. The real moments on neptunium, and their order, may be quite different, or they may vanish.", "r²SCAN puts the filled 5f levels of neptunium too high and the empty ones too low, so the real gap may be much wider than r²SCAN's, as it was by 1.5 to 2 eV in our tests of three dioxides.", "With spin–orbit coupling a gap in r²SCAN+rVV10 is usually too narrow, so it needn't be nearer the real one than the gap without.", "r²SCAN+rVV10 can choose the wrong magnetic order, or give one to a crystal that really has none."], "caution": "Some of these results are doubtful; see the notes after them.", "values": {"electron_mass_mₑ": "over 50", "electron_masses_by_direction_mₑ": {"along b": "over 50", "at 8° from a": "over 50", "at 8° from the normal to the ab plane": "over 50"}, "electron_density_of_states_mass_mₑ": 22, "effective_density_of_conduction_states_at_300_K_per_cm3": 2.5e+21, "conduction_bottom_at": "zone-boundary point k = (0.5, 0.5, −0.5)", "distance_to_the_next_conduction_band_of_its_spin_eV": 0.06, "hole_mass_mₑ": 15, "hole_masses_by_direction_mₑ": {"along b": 7.4, "along a": 14, "normal to the ab plane": "over 50"}, "hole_density_of_states_mass_mₑ": 13, "effective_density_of_valence_states_at_300_K_per_cm3": 1.2e+21, "valence_top_at": "Γ", "distance_to_the_next_valence_band_of_its_spin_eV": 0.07}, "structure": {"cell": {"a": 9.115, "b": 12.79, "c": 10.302, "beta": 109.98}, "sites": [["Rb", "4e", 0, 0.3653, 0.25], ["Li", "4e", 0, 0.6877, 0.25], ["Np", "4a", 0, 0, 0], ["Br", "4e", 0, 0.1012, 0.25], ["Br", "8f", 0.1217, 0.2, 0.617], ["Br", "8f", 0.1845, 0.4242, 0.9465]], "relaxed_in": "r²SCAN+rVV10", "starting_structure": "a calculated one from the Alexandria database"}, "ground_state": {"method": "r²SCAN+rVV10", "program": "dft", "energy_above_hull_meV_per_atom": 71, "magnetic_order": "antiferromagnetic", "kind_of_order_is_decided_in_this_method": false}, "notes_on_the_results": {"notes": ["Electrons, whose edge lies at the zone-boundary point k = (0.5, 0.5, −0.5): 180 mₑ along b, 310 at 8° from a and 970 at 8° from the normal to the ab plane, with a harmonic mean of 300. Their density-of-states mass, with all bands and valleys, is 21.7 mₑ. At the edge's own wavevector, the next band of its spin lies 0.08 eV higher. Among the states within 0.1 eV of the edge, that vertical distance falls to about 0.06 eV.", "Holes, whose edge lies at Γ: 7.44 mₑ along b, 14.5 along a and 4000 normal to the ab plane, with a harmonic mean of 14.7. Their density-of-states mass, with all bands and valleys, is 13.0 mₑ. At the edge's own wavevector, the next band of its spin lies 0.15 eV lower. Among the states within 0.1 eV of the edge, that vertical distance falls to about 0.07 eV.", "HSE06 puts the valence top at zone-boundary point k = (0.5, 0.5, −0.5), so the holes' masses may differ from these.", "The gap of these bands, 1.90 eV, is well under HSE06's, 3.79, so their edges may be other states than the real ones, or have other shapes.", "The remaining notes are on the crystal's structure and ground state.", "The magnetic order is undecided, since the lowest states are too close to rank with confidence.", "The gap depends on the order: in r²SCAN+rVV10 and on the same k-points, another state, with a net moment of 4.0 μB per formula unit, has a gap that is 0.10 eV narrower."], "on_the_method": {"known_error": "We have no test on magnets or on bands as narrow as its electrons' and holes', whose masses depend strongly on the functional, and whose real carriers often hop as small polarons."}}, "run_times": {"this_property": ["r²SCAN+rVV10 single point with band energies, 4 runs (16 atoms, 84 k-points, spin-polarised): from 8.2 min (bands at 51 k-points) to 16 min (bands at 267 k-points) on 16 vCPUs (Intel Xeon), summing to 49 min.", "BoltzTraP2, band interpolation and Boltzmann transport (16 atoms, 14 bands, 282 irreducible k-points): 4 s on 4 vCPUs (Intel Xeon).", "Together these used 13 vCPU-hours."]}}